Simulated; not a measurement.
{"formula": "Ba13In2", "space_group": "P-1", "property": "Bader charges", "method": {"name": "r²SCAN, with Bader's analysis of the density", "program": "our DFT code", "known_error": "In our tests on over 100 crystals, our DFT code's and VASP's mean charges of an element differed by 0.01 e in the median, and by about 0.3 e at most, in perchlorates, where our DFT code's match a calculation with all the electrons."}, "notes": ["Sites are numbered by element in the order of the structure's list, and are given only where an element's atoms differ by 0.05 e or more.", "A Bader charge is not an oxidation state: in a salt it's usually smaller, and in an alloy it also counts how the atoms share the space.", "Our own script averages the atoms' charges, and gives any maximum of the density on a bond between two like atoms of a non-metal or metalloid to those atoms.", "Electrons between the atoms, as in an electride, count as an atom's unless the density has a maximum there."], "caution": "The crystal's structure or ground state is in some doubt; see the notes after the results.", "structure": {"cell": {"a": 8.293, "b": 10.417, "c": 11.392, "alpha": 114.66, "beta": 92.32, "gamma": 100.95}, "sites": [["Ba", "1a", 0, 0, 0], ["Ba", "2i", 0.0128, 0.4219, 0.6286], ["Ba", "2i", 0.1625, 0.9885, 0.6541], ["Ba", "2i", 0.2311, 0.41, 0.0068], ["Ba", "2i", 0.2955, 0.9124, 0.2532], ["Ba", "2i", 0.4212, 0.7662, 0.843], ["Ba", "2i", 0.5028, 0.658, 0.4254], ["In", "2i", 0.1883, 0.2819, 0.3163]], "relaxed_in": "r²SCAN", "starting_structure": "a calculated one from the Alexandria database"}, "values": {"mean_charges_e": {"Ba": 0.35, "In": -2.25}, "charges_of_unlike_sites_e": {"Ba1": 0.48, "Ba2": 0.54, "Ba3": 0.2, "Ba4": 0.41, "Ba5": 0.15, "Ba6": 0.11, "Ba7": 0.59}, "mean_basin_volumes_Å3": {"Ba": 56.2, "In": 70.0}}, "ground_state": {"method": "r²SCAN", "program": "our DFT code", "energy_above_hull_meV_per_atom": 27, "magnetic_order": "antiferromagnetic"}, "notes_on_the_results": {"notes": ["The remaining notes are on the crystal's structure and ground state.", "DFT often gives a metal weak moments that the real one lacks, so this one's may not be real."]}, "run_times": {"this_property": ["Our DFT code, r²SCAN single point with Bader charges, with its SCF unconverged (30 atoms, 72 k-points, spin-polarised): 44 min on 16 vCPUs (AMD EPYC).", "Our DFT code, r²SCAN single point with Bader charges (30 atoms, 72 k-points, spin-polarised): 60 min on 32 vCPUs (Intel Xeon).", "Together these used 44 vCPU-hours."]}}